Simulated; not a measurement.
{"formula": "Co3Si4", "space_group": "C2/m", "property": "magnetic ground state among collinear orders", "method": {"name": "r²SCAN", "program": "our DFT code", "known_error": "On metals of V to Ni other than oxides and halides in our tests, it told rightly whether a magnet has a net moment or is an antiferromagnet in 82 of 96, made strong magnets' net moments 14% too large on average, and gave moments to 13 of 22 that have no magnetic order. Its competing phases and elements may have used one too. Put on one zero, their energies agreed within 0.13 meV per atom in nine of ten, but about one magnetic run in fifty ended in another state."}, "notes": ["The moments are spins alone, and a site's is that within a sphere whose radius is about 0.4 of its atom's shortest bond.", "A label such as Co1 counts that element's sites, in the structure's order.", "r²SCAN puts the magnetic metals Cr, Fe and Co too low in energy beside many of their compounds, so one that has been made can seem unstable, most of all where that element is among its competing phases."], "caution": "Some of these results are doubtful; see the notes after them.", "structure": {"cell": {"a": 10.835, "b": 3.564, "c": 4.62, "beta": 103.82}, "sites": [["Co", "2a", 0, 0, 0], ["Co", "4i", 0.2136, 0, 0.3327], ["Si", "4i", 0.1795, 0, 0.8272], ["Si", "4i", 0.4346, 0, 0.6771]], "relaxed_in": "r²SCAN", "starting_structure": "a guess, made by putting other elements into a known structure and scaling its cell"}, "values": {"magnetic_order": "antiferromagnetic", "kind_of_order_is_decided_in_this_method": true, "net_moment_μB_per_formula_unit": 0.0, "site_moments_μB": {"Co1": [0.24, -0.24], "Co2": [0.65, -0.65]}, "list_of_orders": [{"order": "the ground state's order (spins opposed in none of the Co2–Co2 pairs at 2.40 Å and all at 3.76 Å)", "energy_meV_per_magnetic_atom": -8.0}, {"order": "spins opposed in half of the Co2–Co2 pairs at 2.40 Å and half at 3.76 Å (0.2 μB on only 2/3 of the Co)", "energy_meV_per_magnetic_atom": -2.6}, {"order": "no moments", "energy_meV_per_magnetic_atom": 0}]}, "ground_state": {"method": "r²SCAN", "program": "our DFT code", "energy_above_hull_meV_per_atom": 235}, "repeats": [{"of": "relaxation and ground state", "report": ["VASP relaxed Co₃Si₄ again in r²SCAN, from our DFT code's structure but with its own starting spins, with VASP's own PAW files and energies of the elements. Our DFT code's values are in brackets.", "It has space group C2/m, with a = 10.824 Å (10.835 Å), b = 3.567 Å (3.564 Å), c = 4.615 Å (4.620 Å), β = 103.96° (103.82°), and no atom shifted by more than 0.004 Å within the cell.", "Formation energy: −0.207 eV per atom (−0.210).", "Volume: 12.35 Å³ per atom (12.37).", "Gap: 0.00 eV (0.00).", "Net moment: 0.00 μB per formula unit (0.00).", "Largest site moment: 0.68 μB (0.65).", "Magnetism: antiferromagnetic, with no net moment. Spins are parallel out to 3.57 Å, and opposed in all of the Co2–Co2 pairs at 3.80 Å and in all at 4.61 Å. That leaves out the Co atoms with smaller moments. The moments within atomic spheres, whose radii are about 0.4 of each atom's shortest bond and so grow with it, are Co1 ±0.25, Co2 ±0.68 μB.", "This is the lowest state found from 15 collinear starts. On the structure relaxed from parallel spins, rougher runs with fewer k-points give the states these energies in meV per magnetic atom, by the share of pairs that are opposed: this order (none of Co2–Co2 at 2.36 Å, none of Co1–Co1 at 3.57 Å and all of Co2–Co2 at 3.80 Å), −8.9; parallel, 0; half of Co2–Co2 at 2.36 Å and half at 3.80 Å (0.3 μB on only 2/3 of the Co), +3.1. With each relaxed and with the full k-points, this state lies 10.9 meV per magnetic atom below parallel spins. The list leaves out further states, from +13.8 up. The atoms that count as magnetic here are 2/3 of the Co."], "run_times": {"this_calculation": ["VASP, r²SCAN single point, 9 runs (7 atoms, light settings): from 73 s (60 k-points, spin-polarised) to 5.4 min (315 k-points, spin-polarised) on 4 vCPUs, summing to 33 min.", "VASP, r²SCAN single point, 14 runs (spin-polarised): from 3.7 min to 13 min (both of those: 14 atoms, 144 k-points, light settings) on 16 vCPUs, summing to 1.7 h.", "The learned potential PET-OMat, finite-difference Hessian to precondition DFT's relaxation, 3 runs: from 10 s (7 atoms) to 12 s (14 atoms) on 4 vCPUs (AMD EPYC), summing to 34 s.", "VASP, r²SCAN relaxation, 2 runs (spin-polarised): 3.3 min (7 atoms, 240 k-points, 2 steps) and 11 min (14 atoms, 120 k-points, 3 steps) on 16 vCPUs.", "VASP, r²SCAN relaxation (14 atoms, 324 k-points, spin-polarised, 5 steps): 38 min on 32 vCPUs (AMD EPYC).", "VASP, r²SCAN single point with band energies (14 atoms, 324 k-points, bands at 232 k-points, spin-polarised): 20 min on 32 vCPUs (AMD EPYC).", "Together these used 64 vCPU-hours."]}}], "notes_on_the_results": {"notes": ["By their coarse meshes of k-points, the list's energies can be several meV off.", "Another structure of this formula, one built by analogy with a form of Rh₃Si₄, in space group Pnma, lies 159 meV per atom below the crystal.", "Spins are parallel out to 3.56 Å, and opposed in all of the Co2–Co2 pairs at 3.80 Å and in all at 4.62 Å. That leaves out the Co atoms with smaller moments. DFT often gives a metal weak moments that the real one lacks, so this one's may not be real.", "This is the lowest state found from 15 collinear starts. The list's distances and energies, per magnetic atom, are from rougher runs with fewer k-points, on the structure relaxed from parallel spins. With the two compared states relaxed and with the full k-points, this state lies 15.5 meV per magnetic atom below the state without moments. The atoms that count as magnetic here are 2/3 of the Co."]}}